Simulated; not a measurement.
{"formula": "BiSe2", "space_group": "C2/m", "property": "refractive index and optical absorption", "method": {"name": "r²SCAN+rVV10 by independent particles, moved to HSE06's gap, without excitons, local fields, phonons or spin–orbit coupling", "program": "dft", "known_error": "In our tests on 54 crystals with direct gaps over 1.2 eV, it missed the refractive index measured below the gap by 3% on average, while Abbe numbers were about a quarter too high, and absorption near the edge was often only half the measured."}, "notes": ["Local fields would lower the index and the absorption most for light polarised perpendicular to its layers. In our tests on four layered semiconductors, that index less the one within the layers was 0.2 to 0.6 too high, so a large birefringence may be half the real one, and a small one many times too small or of the wrong sign. If p, d or f levels of Bi form a band edge, spin–orbit coupling mixes them, which can brighten a weak or forbidden transition, though not one that parity forbids, and can shrink the spread between polarisations.", "Coordinates of k are in the reciprocal axes of the conventional cell.", "The remaining notes are on the crystal's structure and ground state.", "The ground state's two gaps alone don't show whether spin–orbit coupling has inverted the bands.", "Without spin–orbit coupling, the gap in r²SCAN+rVV10 of a compound of Pb, Bi or Po can be far wider than the real one, as it is in PbTe and Bi₂Te₃."], "caution": "Some of these results are doubtful; see the notes after them.", "values": {"refractive_index_at_long_wavelengths": 3.77, "electronic_permittivity": 14.2, "refractive_index_at_589_nm": 4.16, "refractive_index_at_589_nm_by_polarisation": {"at 46° from a": 3.71, "along b": 4.19, "at 28° from c": 4.56}, "birefringence_at_long_wavelengths": 0.413, "birefringence_at_589_nm": 0.849, "abbe_number": null, "onset_of_direct_absorption_at_1_per_μm_eV": 1.04, "onset_above_band_gap_eV": 0.25, "onset_of_direct_absorption_at_10_per_μm_eV": 1.73, "direct_absorption_at_589_nm_per_μm": 17, "efficiency_of_an_ideal_solar_cell_0.5_μm_thick_by_direct_absorption_percent": 21.6}, "structure": {"cell": {"a": 14.733, "b": 4.197, "c": 5.698, "beta": 108.32}, "sites": [["Bi", "4i", 0.1441, 0, 0.2386], ["Se", "4i", 0.2165, 0, 0.7373], ["Se", "4i", 0.4946, 0, 0.7031]], "relaxed_in": "r²SCAN+rVV10", "starting_structure": "a calculated one from the Alexandria database"}, "ground_state": {"method": "r²SCAN+rVV10", "program": "dft", "energy_above_hull_meV_per_atom": 40, "magnetic_order": "none"}, "notes_on_the_results": {"notes": ["Every transition is moved up by 0.35 eV, which makes the least direct gap 1.01 eV, as in HSE06. The band gap in HSE06 is 0.79 eV, and without phonons nothing is absorbed between the two.", "The transition across r²SCAN+rVV10's least direct gap, at a point near k = (0, 0.41, 0.5), is weak: its Kane energy 2|p|²/m is 0.58 eV, as a mean over polarisations. The first transition at that point whose mean Kane energy is 1 eV or more lies 0.95 eV higher.", "Some polarisation reaches 1 per μm at 1.02 eV, and at 1.22 eV all of them do, a spread of 0.20 eV. The first polarisation lies along b and the last at 52° from c, 90° apart.", "Up to 8 eV, the mean ε₂, smoothed by 0.1 eV, has a peak of 23 at 3.6 eV.", "Light of 589 nm lies above the direct gap, so the index there is the real part of a complex one, which we haven't tested and which can change fast with the wavelength. The mean index rises by 0.4490 from 656 to 486 nm, for an Abbe number of 7.0, which doesn't count, since the crystal absorbs at or near those wavelengths.", "Sunlight (AM1.5G) offers 54.8 mA/cm² above the band gap of 0.79 eV, of which a film 500 nm thick on a mirror, with no reflection at its front, absorbs 46.2 by direct transitions. With only the radiative loss of a perfect absorber with that gap, a film's efficiency would be 21.6%.", "Spin–orbit coupling, which is left out, narrows the least direct gap by 0.06 eV, and may move the onsets by as much.", "The onsets share the error of HSE06's gap. In our tests on 27 semiconductors to which it gave under 1 eV, HSE06 missed the measured gap by 0.2 eV on average.", "The remaining notes are on the crystal's structure and ground state.", "The crystal's relaxation began in space group P-1 with 6 atoms in the primitive cell, and ended within 0.03 Å of the higher symmetry of space group C2/m.", "Another structure of this formula, one from the Materials Project in space group C2/m too but with its atoms arranged differently, lies 25 meV per atom below the crystal."]}, "run_times": {"this_property": ["HSE06 single point with band energies (6 atoms, 112 k-points, bands at 11 k-points): 25 s on 16 vCPUs (AMD EPYC).", "r²SCAN+rVV10 single point with independent-particle optics (6 atoms, 240 k-points, 120-point k-mesh for the optics, 78 bands, k·p interpolation between the k-points): 23 s on 16 vCPUs (AMD EPYC).", "r²SCAN+rVV10 single point with independent-particle optics (6 atoms, 240 k-points, 1 k-point for the optics, 10 empty bands): 12 s on 16 vCPUs (AMD EPYC).", "Together these used 16 vCPU-minutes."]}}